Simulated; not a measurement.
{"material": "amorphous Hf₁O₁.₇₁N₀.₁₉ on monolayer MoSe₂", "family": "amorphous insulators on monolayer channels", "design": {"channel": "MoSe2", "host": "Hf", "guest": null, "share": 0.3, "nitrogen": 0.1}, "what": "one periodic stack of amorphous Hf₁O₁.₇₁N₀.₁₉ and monolayer MoSe₂, with two interfaces", "formula": "Hf41Mo12H8N8O74Se24", "method": "A stack is periodic, with one perfect trigonal prismatic sheet of 12 formula units between the two faces of a film of the insulator. The film was melted and quenched alone by the learned potential PET-MAD, with every mass set to 25 u, and four hydrogens on each face, which extra anions balance (two H₂O in an oxide). Restraints kept it within 21 Å, the anions apart, and each hydrogen on an anion near its face. That potential, with D3's dispersion, laid the sheet on the film and set the stack's height. Then r²SCAN+rVV10 relaxed its atoms for up to about eight steps at Γ, and r²SCAN at one other k-point lined up the sheet and the film's middle by the potentials at their atoms. The insulator's edges are medians over 6 cells of the glass alone, which PET-MAD quenched and r²SCAN relaxed. They are from PBE0 with 1/ε∞ of exact exchange, in one snapshot of PET-MAD's zero-point and 300 K vibrations. The sheet is cut from the 2H crystal, as r²SCAN+rVV10 relaxes that. Its edges are the free sheet's in HSE06, each moved as spin–orbit coupling moves r²SCAN's. The code is our DFT code, but for the crystal, the spin–orbit shifts and the glass's ε∞, which are VASP's.", "check_against_measurements": {"summary": "This method failed its check, against 20 barriers for holes by photoemission on MoS₂ and WS₂ of one or more layers. A change of insulator was 1.31 eV off (root mean square), where 0.5 was allowed and predicting no change gives 1.28. The values were 1.0 eV off, and the worst, one each of TiO₂ and ZnO, 2.5 eV. Three changes of channel on silica were 0.95 eV off, against 0.57. Six conduction edges by internal photoemission were from 0.4 eV too low to 1.4 eV too high. These figures are from before hydrogen was tethered to the anions in the melt. The channel's gap, which the barrier for electrons subtracts, is unchecked, as are the density, the permittivity and the bonds.", "properties": {}}, "caveats": ["The barriers rest on the dipoles of the film's faces, which the potential and the assumed amount of hydrogen set, and the standard errors leave that out. The potential feels no long-range field, and nothing keeps a film unpolarised. So a stack's barriers are for the film's middle, between faces whose own can differ by 2 eV. An insulator that is grown on a sheet may meet it quite differently, and its screening of the sheet's gap isn't included.", "A stack has a gap if r²SCAN gives it over 0.3 eV at its one k-point. The others are averaged in, and the mean is unsound if they are the majority.", "By our own rule, a cell is partly crystallised if its cations' strongest Bragg peak is over half a perfect crystal's. Glassy ones have 0.15 to 0.4 of it, and some lie between.", "The hybrid's gaps of these glasses can miss those of real films by about 2 eV either way. Silica's is 9.9 eV against a measured 8.9 (Afanas'ev and Stesmans, 2000).", "The quick quench leaves defects in some films, such as molecules of water, or silicon with under four anions."], "this_stack": {"electron_barrier_ev": 1.769, "hole_barrier_ev": 1.729, "r2scan_gap_at_one_k_point_ev": 1.999}, "mean_of_all_stacks": {"electron_barrier_ev": 1.956, "hole_barrier_ev": 1.54, "percent_with_a_gap": 100.0}, "partly_crystallised": false, "strongest_bragg_peak_of_the_cations": 0.286, "closest_pair_across_without_hydrogen": {"atoms": "Se–O", "angstrom": 3.14}, "hydrogens_on_no_anion": 0, "oxygens_with_two_or_more_hydrogens": 0, "quench_ps": 13.8, "structure_from_learned_potential": {"lattice_angstrom": [[11.46, 0.0, 0.0], [-5.73, 9.924, 0.0], [0.0, 0.0, 23.791]], "sites_fractional": [["Mo", 0.1547, 0.6579, 0.0625], ["Se", 0.8223, 0.3245, 0.9926], ["Se", 0.8216, 0.3253, 0.1319], ["Mo", 0.3219, 0.9921, 0.0621], ["Se", 0.9892, 0.6585, 0.9926], ["Se", 0.9877, 0.658, 0.1316], ["Mo", 0.1544, 0.1575, 0.0617], ["Se", 0.8224, 0.8258, 0.9925], ["Se", 0.8215, 0.8232, 0.1311], ["Mo", 0.3221, 0.4929, 0.0617], ["Se", 0.9873, 0.1573, 0.9927], ["Se", 0.9895, 0.1589, 0.1317], ["Mo", 0.4894, 0.8262, 0.0628], ["Se", 0.1536, 0.4911, 0.9934], ["Se", 0.1555, 0.4914, 0.132], ["Mo", 0.4896, 0.3257, 0.0608], ["Se", 0.1555, 0.9915, 0.9922], ["Se", 0.1554, 0.9923, 0.1316], ["Mo", 0.6554, 0.6582, 0.0617], ["Se", 0.3209, 0.3253, 0.9919], ["Se", 0.3231, 0.3263, 0.1294], ["Mo", 0.8221, 0.9916, 0.0627], ["Se", 0.4889, 0.6607, 0.9929], ["Se", 0.489, 0.6581, 0.1317], ["Mo", 0.6553, 0.1585, 0.0622], ["Se", 0.3222, 0.8247, 0.9928], ["Se", 0.3209, 0.8244, 0.1315], ["Mo", 0.8219, 0.4914, 0.0619], ["Se", 0.4888, 0.1576, 0.992], ["Se", 0.4884, 0.1603, 0.1306], ["Mo", 0.989, 0.8254, 0.062], ["Se", 0.6569, 0.4924, 0.9919], ["Se", 0.6546, 0.4912, 0.1311], ["Mo", 0.988, 0.324, 0.0624], ["Se", 0.6557, 0.9918, 0.993], ["Se", 0.6557, 0.9927, 0.1324], ["O", 0.7597, 0.8372, 0.6106], ["O", 0.8103, 0.9343, 0.5044], ["N", 0.723, 0.7414, 0.7842], ["O", 0.1029, 0.1105, 0.7975], ["O", 0.5686, 0.7123, 0.5104], ["O", 0.7957, 0.6455, 0.4706], ["O", 0.2666, 0.9607, 0.7701], ["O", 0.0595, 0.6385, 0.5625], ["Hf", 0.7805, 0.3088, 0.6014], ["Hf", 0.9664, 0.9029, 0.637], ["Hf", 0.2562, 0.1323, 0.736], ["Hf", 0.6831, 0.2255, 0.4735], ["O", 0.4204, 0.8354, 0.8132], ["Hf", 0.4403, 0.9553, 0.7509], ["O", 0.1511, 0.1023, 0.34], ["Hf", 0.3495, 0.1148, 0.3], ["N", 0.9425, 0.1496, 0.4182], ["O", 0.7723, 0.1412, 0.6421], ["N", 0.5753, 0.898, 0.7037], ["O", 0.9766, 0.7725, 0.785], ["Hf", 0.0965, 0.091, 0.4265], ["Hf", 0.6278, 0.3356, 0.3464], ["O", 0.1733, 0.4086, 0.7597], ["O", 0.192, 0.225, 0.6812], ["Hf", 0.1941, 0.223, 0.5818], ["Hf", 0.4198, 0.0926, 0.6047], ["O", 0.6617, 0.5219, 0.3471], ["O", 0.4182, 0.2692, 0.3604], ["Hf", 0.3082, 0.6416, 0.8011], ["O", 0.8406, 0.3902, 0.3181], ["O", 0.6209, 0.553, 0.7095], ["Hf", 0.1497, 0.8366, 0.5553], ["O", 0.8747, 0.333, 0.4368], ["O", 0.8387, 0.1973, 0.5343], ["Hf", 0.4846, 0.835, 0.5023], ["O", 0.9071, 0.5734, 0.3986], ["Hf", 0.422, 0.3506, 0.4401], ["O", 0.2222, 0.0287, 0.447], ["O", 0.5426, 0.2354, 0.2787], ["O", 0.2822, 0.5574, 0.8747], ["N", 0.3727, 0.9847, 0.3583], ["O", 0.5802, 0.9159, 0.579], ["O", 0.1752, 0.9248, 0.2778], ["Hf", 0.5417, 0.9731, 0.3725], ["O", 0.6922, 0.3533, 0.662], ["O", 0.122, 0.3488, 0.5636], ["O", 0.7367, 0.0342, 0.3453], ["Hf", 0.0089, 0.2834, 0.4871], ["N", 0.4153, 0.1272, 0.6877], ["O", 0.1022, 0.8263, 0.6416], ["Hf", 0.865, 0.2368, 0.3587], ["O", 0.2477, 0.0725, 0.5766], ["O", 0.6401, 0.5692, 0.5731], ["O", 0.345, 0.6618, 0.563], ["O", 0.9659, 0.8326, 0.5582], ["O", 0.0396, 0.3007, 0.3167], ["Hf", 0.3217, 0.4297, 0.6985], ["O", 0.6187, 0.142, 0.7565], ["O", 0.803, 0.4087, 0.5275], ["O", 0.9132, 0.7179, 0.3117], ["O", 0.0385, 0.3157, 0.8742], ["O", 0.5067, 0.5187, 0.8739], ["O", 0.843, 0.9607, 0.7025], ["N", 0.9149, 0.981, 0.2523], ["O", 0.9551, 0.5853, 0.7095], ["Hf", 0.7922, 0.0223, 0.58], ["Hf", 0.7548, 0.0785, 0.7241], ["Hf", 0.8165, 0.6135, 0.7468], ["O", 0.432, 0.5936, 0.7579], ["N", 0.4078, 0.3286, 0.7557], ["O", 0.5893, 0.1814, 0.5571], ["O", 0.4221, 0.7718, 0.4193], ["Hf", 0.4334, 0.7968, 0.6393], ["Hf", 0.7613, 0.7383, 0.5327], ["O", 0.3423, 0.5106, 0.3204], ["Hf", 0.4703, 0.6602, 0.3687], ["O", 0.2797, 0.243, 0.2582], ["O", 0.8428, 0.7449, 0.6857], ["O", 0.0742, 0.962, 0.7123], ["Hf", 0.9505, 0.5545, 0.4788], ["O", 0.4757, 0.5328, 0.4242], ["O", 0.3431, 0.8991, 0.6009], ["Hf", 0.2414, 0.8727, 0.4255], ["O", 0.2258, 0.2967, 0.4115], ["Hf", 0.9863, 0.59, 0.3188], ["O", 0.6818, 0.4427, 0.7895], ["Hf", 0.1242, 0.7938, 0.7243], ["O", 0.4903, 0.6514, 0.6445], ["Hf", 0.2834, 0.8148, 0.2917], ["Hf", 0.0285, 0.2389, 0.8015], ["O", 0.4548, 0.8084, 0.3142], ["Hf", 0.217, 0.3175, 0.326], ["Hf", 0.0117, 0.9232, 0.3059], ["Hf", 0.6615, 0.7495, 0.6931], ["O", 0.8504, 0.0568, 0.7978], ["O", 0.5864, 0.3209, 0.4449], ["O", 0.1411, 0.6269, 0.7707], ["Hf", 0.577, 0.289, 0.7273], ["O", 0.9155, 0.2813, 0.7429], ["O", 0.1595, 0.7267, 0.3627], ["O", 0.9366, 0.9031, 0.3919], ["O", 0.3566, 0.3935, 0.6203], ["O", 0.2171, 0.532, 0.6633], ["O", 0.3958, 0.9889, 0.2419], ["O", 0.9701, 0.4199, 0.6305], ["O", 0.3675, 0.3573, 0.5203], ["O", 0.1289, 0.6468, 0.2609], ["O", 0.6755, 0.7716, 0.381], ["O", 0.6559, 0.187, 0.3824], ["O", 0.307, 0.8016, 0.7007], ["O", 0.9899, 0.0792, 0.6046], ["Hf", 0.1454, 0.5284, 0.5796], ["Hf", 0.928, 0.9275, 0.7717], ["Hf", 0.5406, 0.5111, 0.7931], ["O", 0.3272, 0.875, 0.4982], ["O", 0.0977, 0.1625, 0.5039], ["Hf", 0.0445, 0.4678, 0.7122], ["Hf", 0.4631, 0.5432, 0.5635], ["O", 0.0885, 0.4898, 0.491], ["N", 0.6251, 0.0049, 0.4561], ["O", 0.074, 0.7598, 0.4733], ["Hf", 0.7962, 0.6765, 0.3882], ["Hf", 0.7798, 0.9614, 0.422], ["H", 0.819, 0.9256, 0.2382], ["H", 0.4907, 0.0292, 0.2343], ["H", 0.3299, 0.2994, 0.2268], ["H", 0.9437, 0.0799, 0.2484], ["H", 0.549, 0.5158, 0.9085], ["H", 0.117, 0.4019, 0.8843], ["H", 0.3527, 0.54, 0.8878], ["H", 0.6955, 0.7705, 0.8202]]}, "structure_after_r2scan": {"lattice_angstrom": [[11.46, 0.0, 0.0], [-5.73, 9.924, 0.0], [0.0, 0.0, 23.791]], "sites_fractional": [["Mo", 0.0886, 0.6609, 0.0648], ["Se", 0.7559, 0.3287, 0.9953], ["Se", 0.7565, 0.3274, 0.1357], ["Mo", 0.256, 0.9946, 0.0644], ["Se", 0.9217, 0.661, 0.9955], ["Se", 0.924, 0.662, 0.1359], ["Mo", 0.0887, 0.1614, 0.0645], ["Se", 0.7555, 0.8274, 0.9955], ["Se", 0.7554, 0.8274, 0.1354], ["Mo", 0.2554, 0.4959, 0.0645], ["Se", 0.9213, 0.1603, 0.9949], ["Se", 0.9228, 0.1621, 0.1348], ["Mo", 0.4221, 0.8282, 0.0652], ["Se", 0.0883, 0.4947, 0.9947], ["Se", 0.0887, 0.4945, 0.1348], ["Mo", 0.4212, 0.3274, 0.0652], ["Se", 0.0882, 0.994, 0.9949], ["Se", 0.0911, 0.9958, 0.1344], ["Mo", 0.5888, 0.6621, 0.066], ["Se", 0.2557, 0.3285, 0.9947], ["Se", 0.2541, 0.3294, 0.1339], ["Mo", 0.7561, 0.9944, 0.0652], ["Se", 0.424, 0.6629, 0.9956], ["Se", 0.4209, 0.6615, 0.1355], ["Mo", 0.5893, 0.1623, 0.0652], ["Se", 0.2558, 0.8274, 0.9947], ["Se", 0.2542, 0.827, 0.1343], ["Mo", 0.7572, 0.4947, 0.0663], ["Se", 0.4228, 0.1619, 0.9949], ["Se", 0.4214, 0.1612, 0.1346], ["Mo", 0.9224, 0.8277, 0.0655], ["Se", 0.5907, 0.495, 0.9976], ["Se", 0.5884, 0.494, 0.1357], ["Mo", 0.9224, 0.3278, 0.0648], ["Se", 0.5894, 0.9953, 0.9954], ["Se", 0.5899, 0.995, 0.1345], ["O", 0.7792, 0.8378, 0.6094], ["O", 0.83, 0.9333, 0.5035], ["N", 0.7409, 0.7425, 0.7829], ["O", 0.1218, 0.112, 0.7957], ["O", 0.5894, 0.7122, 0.5102], ["O", 0.8157, 0.6434, 0.4708], ["O", 0.2871, 0.9615, 0.769], ["O", 0.0793, 0.6396, 0.5612], ["Hf", 0.7991, 0.3076, 0.6008], ["Hf", 0.9861, 0.9051, 0.6361], ["Hf", 0.2745, 0.1335, 0.7355], ["Hf", 0.7025, 0.2228, 0.4728], ["O", 0.435, 0.827, 0.8124], ["Hf", 0.4585, 0.9498, 0.7517], ["O", 0.1696, 0.1026, 0.3378], ["Hf", 0.3684, 0.1146, 0.2988], ["N", 0.9612, 0.1468, 0.417], ["O", 0.7906, 0.1401, 0.6411], ["N", 0.5937, 0.8958, 0.7023], ["O", 0.9934, 0.7707, 0.7828], ["Hf", 0.1181, 0.0925, 0.4248], ["Hf", 0.6473, 0.3326, 0.3456], ["O", 0.1913, 0.4099, 0.7587], ["O", 0.2106, 0.2261, 0.6807], ["Hf", 0.2124, 0.2232, 0.58], ["Hf", 0.4379, 0.0933, 0.6033], ["O", 0.6789, 0.519, 0.3485], ["O", 0.4376, 0.2645, 0.3605], ["Hf", 0.3198, 0.6326, 0.8011], ["O", 0.8563, 0.3878, 0.318], ["O", 0.6389, 0.5555, 0.7082], ["Hf", 0.169, 0.8378, 0.5544], ["O", 0.8941, 0.3298, 0.4358], ["O", 0.8582, 0.1969, 0.5335], ["Hf", 0.5032, 0.8335, 0.5016], ["O", 0.9265, 0.5701, 0.3984], ["Hf", 0.4431, 0.3504, 0.4389], ["O", 0.244, 0.0309, 0.446], ["O", 0.562, 0.2336, 0.2776], ["O", 0.2818, 0.5475, 0.8752], ["N", 0.3924, 0.983, 0.3575], ["O", 0.5983, 0.9144, 0.5781], ["O", 0.1932, 0.9246, 0.277], ["Hf", 0.5608, 0.97, 0.3713], ["O", 0.7156, 0.3536, 0.6633], ["O", 0.1396, 0.3479, 0.5623], ["O", 0.7565, 0.0307, 0.3447], ["Hf", 0.0278, 0.2833, 0.4859], ["N", 0.4345, 0.1286, 0.686], ["O", 0.1223, 0.8281, 0.6406], ["Hf", 0.884, 0.2348, 0.3577], ["O", 0.2651, 0.0718, 0.5751], ["O", 0.659, 0.5685, 0.573], ["O", 0.3634, 0.6603, 0.5617], ["O", 0.984, 0.8314, 0.5575], ["O", 0.0637, 0.3132, 0.3191], ["Hf", 0.3413, 0.43, 0.6974], ["O", 0.6355, 0.1377, 0.7566], ["O", 0.8228, 0.4075, 0.527], ["O", 0.934, 0.7152, 0.3126], ["O", 0.0473, 0.3071, 0.874], ["O", 0.5102, 0.5225, 0.8712], ["O", 0.8631, 0.963, 0.7008], ["N", 0.9184, 0.9705, 0.2564], ["O", 0.9751, 0.587, 0.7065], ["Hf", 0.8091, 0.0214, 0.5788], ["Hf", 0.774, 0.0789, 0.7232], ["Hf", 0.8348, 0.6121, 0.7438], ["O", 0.4482, 0.5918, 0.7575], ["N", 0.427, 0.3297, 0.7542], ["O", 0.6089, 0.18, 0.5564], ["O", 0.4473, 0.77, 0.4184], ["Hf", 0.449, 0.7936, 0.6386], ["Hf", 0.7805, 0.7375, 0.5324], ["O", 0.3688, 0.5076, 0.3188], ["Hf", 0.4941, 0.6584, 0.3668], ["O", 0.306, 0.248, 0.2567], ["O", 0.8626, 0.7475, 0.685], ["O", 0.0935, 0.9625, 0.7112], ["Hf", 0.9681, 0.5554, 0.4789], ["O", 0.4948, 0.5334, 0.4247], ["O", 0.3626, 0.9002, 0.5995], ["Hf", 0.2598, 0.8726, 0.4244], ["O", 0.2471, 0.2969, 0.4098], ["Hf", 0.0061, 0.587, 0.3182], ["O", 0.6993, 0.4433, 0.7877], ["Hf", 0.1437, 0.7955, 0.7234], ["O", 0.5087, 0.6504, 0.6432], ["Hf", 0.3022, 0.8145, 0.2908], ["Hf", 0.0457, 0.2387, 0.8004], ["O", 0.4732, 0.8064, 0.3133], ["Hf", 0.236, 0.3175, 0.3246], ["Hf", 0.0292, 0.9204, 0.3058], ["Hf", 0.6797, 0.7504, 0.6915], ["O", 0.8689, 0.0563, 0.7961], ["O", 0.6067, 0.32, 0.4447], ["O", 0.1581, 0.6265, 0.7692], ["Hf", 0.5959, 0.2856, 0.7269], ["O", 0.9338, 0.2819, 0.7414], ["O", 0.1788, 0.7243, 0.3621], ["O", 0.9579, 0.902, 0.3911], ["O", 0.3738, 0.3933, 0.619], ["O", 0.2371, 0.5356, 0.662], ["O", 0.4145, 0.9883, 0.2411], ["O", 0.9889, 0.4198, 0.6289], ["O", 0.3872, 0.3563, 0.5191], ["O", 0.147, 0.6477, 0.2597], ["O", 0.698, 0.77, 0.3792], ["O", 0.6747, 0.1841, 0.3816], ["O", 0.3252, 0.8025, 0.6994], ["O", 0.0087, 0.0798, 0.603], ["Hf", 0.1633, 0.5276, 0.5781], ["Hf", 0.9458, 0.9275, 0.7702], ["Hf", 0.5593, 0.5117, 0.7925], ["O", 0.3457, 0.8725, 0.4966], ["O", 0.1181, 0.1631, 0.5022], ["Hf", 0.0628, 0.4684, 0.7104], ["Hf", 0.4825, 0.5426, 0.5622], ["O", 0.1069, 0.4901, 0.4899], ["N", 0.6452, 0.0043, 0.4556], ["O", 0.0921, 0.7612, 0.4721], ["Hf", 0.8176, 0.6735, 0.3879], ["Hf", 0.8, 0.9596, 0.421], ["H", 0.8255, 0.9561, 0.266], ["H", 0.5102, 0.0353, 0.234], ["H", 0.3691, 0.3144, 0.2309], ["H", 0.9515, 0.0209, 0.2196], ["H", 0.5475, 0.5231, 0.9078], ["H", 0.122, 0.3951, 0.8853], ["H", 0.3544, 0.5317, 0.8871], ["H", 0.7107, 0.7749, 0.8172]]}, "definitions": "The barrier for holes is the channel's valence edge less the insulator's, and that for electrons is the insulator's conduction edge less the channel's. By our own rule, the glass's valence edge passes over one filled level for every 20 anions, which in oxides usually puts it 0.2 to 0.7 eV under the highest, and with nitrogen can put it further. Its conduction edge passes over up to as many empty levels that are spread over fewer than ten atoms.", "run_times": ["r²SCAN and HSE06 on the channel in our DFT code, 2 runs (3 to 12 atoms): 10 to 58 s each on 16 vCPUs (AMD EPYC).", "melt, quench and vibrations of the glass with PET-MAD, 6 runs (99 atoms): 1,754 to 2,446 s each on 4 vCPUs (AMD EPYC).", "r²SCAN relaxation of the glass in our DFT code, 6 runs (99 atoms): 129 to 827 s each on 16 vCPUs (AMD EPYC, Intel Xeon).", "levels of the glass in our DFT code, once with HSE06 and twice with dielectric-dependent PBE0, 6 runs (99 atoms): 423 to 873 s each on 16 vCPUs (AMD EPYC, Intel Xeon).", "melt and quench of the film with PET-MAD, 16 runs (131 atoms): 1,026 to 1,591 s each on 4 vCPUs (AMD EPYC, Intel Xeon).", "relaxation of the sheet on the film with PET-MAD and D3, 16 runs (167 atoms): 233 to 711 s each on 4 vCPUs (AMD EPYC, Intel Xeon).", "r²SCAN+rVV10 relaxation of the stack in our DFT code, 16 runs (167 atoms): 104 to 283 s each on 16 vCPUs (AMD EPYC, Intel Xeon)."]}